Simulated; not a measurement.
{"formula": "KLiUSe3", "space_group": "P2_1/m", "property": "orbital make-up of the electronic states", "method": {"name": "r²SCAN+rVV10, with Löwdin's projections of the states", "program": "our DFT code", "known_error": "In our tests on 61 crystals, our DFT code and VASP agreed within 0.05 eV on a centre and 1 point on a share nine times in ten, but another choice of orbitals often changes a share by 10 to 60% of itself, and typically moves a centre by 0.1 eV, or by 0.3 for an early metal's d and 0.7 for a metal's p."}, "notes": ["Our DFT code projects the states on free atoms' orbitals, made orthogonal by Löwdin's method, and our own script averages over energy, so counts and shares are approximate.", "A shell's centre is the mean energy of the middle 80% of its filled states, over all its element's atoms, and its marks are the means around their 10% and 90% points. Its count includes its share of the bonds, so a formally empty shell has one too.", "Energies are from the Fermi level, and states are counted down to −12 eV, or −17 for K 3p, U 6d and Se 4p. A shell may have gaps between its marks, so its centre is a mean and needn't be a level. Weight in a distant band can pull a mark far out, and the centre too.", "In reality the 5f states of U are much changed by spin–orbit coupling and by correlation, which are left out, so their figures are only a rough guide.", "Densities of states are of both spins, and are converged to about 5%, except beside narrow peaks and in dips. Those at the Fermi level are averaged over about 0.1 eV, so beside a steep edge they take in its tail.", "The empty d shell of K isn't projected on, though those of Ca, Sr and Ba are. So the other atoms' figures take in part of that weight, and can read up to about a fifth higher than they would beside one of those three.", "The rest of the states lies in shells that aren't named, such as most elements' outer s, or in no orbital, as between the atoms. Most metals' empty p shells aren't projected on, so their neighbours' counts and shares take in part of that weight.", "The d shell of U is wide enough to take in part of the neighbours' states, so its weight in the filled states and at the Fermi level can be too high.", "These states are calculated without spin–orbit coupling, which would split Se 4p.", "The remaining notes are on the crystal's structure and ground state.", "A partly filled 5f shell has several states in r²SCAN, and a calculation can end in one that is up to 0.1 eV per atom above the lowest, with another gap and another ranking of the magnetic orders.", "The ground state's moments on uranium are the spins alone, without the orbital moments that spin–orbit coupling brings. The real moments on uranium, and their order, may be quite different, or they may vanish.", "r²SCAN puts the filled 5f levels of uranium too high and the empty ones too low, which can close a gap, and then makes its magnetic order unreliable.", "r²SCAN+rVV10 can give a metal moments that are too large, or that the real one lacks, and can choose the wrong order."], "caution": "The crystal's structure or ground state is in some doubt; see the notes after the results.", "values": {"filled_shells": {"K 3p": {"electrons_per_atom": 6.0, "centre_eV": -14.35, "lower_mark_eV": -14.4, "upper_mark_eV": -14.3}, "U 6d": {"electrons_per_atom": 2.4, "centre_eV": null, "lower_mark_eV": null, "upper_mark_eV": -2.3}, "U 5f": {"electrons_per_atom": 2.9, "centre_eV": -1.17, "lower_mark_eV": -2.6, "upper_mark_eV": -0.3}, "Se 4p": {"electrons_per_atom": 4.7, "centre_eV": -2.73, "lower_mark_eV": -3.9, "upper_mark_eV": -1.8}}, "states_at_the_fermi_level_per_eV_per_atom": 0.43, "mean_states_per_eV_per_atom_in_ranges_from_the_fermi_level": {"−1.5 to 0 eV": 0.23, "−0.3 to 0 eV": 0.2, "0 to 0.3 eV": 0.31, "0 to 1.5 eV": 0.8}, "shares_at_the_fermi_level_percent": {"U 5f": 86, "Se 4p": 6, "U 6d": 5, "the rest": 3}, "states_at_the_fermi_level_per_eV_per_atom_of_its_element": {"U 6d": 0.14, "U 5f": 2.19, "Se 4p": 0.053}}, "structure": {"cell": {"a": 8.869, "b": 4.243, "c": 9.313, "beta": 105.07}, "sites": [["K", "2e", 0.2022, 0.25, 0.2502], ["Li", "2e", 0.0806, 0.25, 0.5914], ["U", "2e", 0.6799, 0.25, 0.1579], ["Se", "2e", 0.1188, 0.25, 0.8709], ["Se", "2e", 0.5424, 0.25, 0.8421], ["Se", "2e", 0.7892, 0.25, 0.4629]], "relaxed_in": "r²SCAN+rVV10", "starting_structure": "a calculated one from the Alexandria database"}, "ground_state": {"method": "r²SCAN+rVV10", "program": "our DFT code", "energy_above_hull_meV_per_atom": 22, "magnetic_order": "ferromagnetic", "kind_of_order_is_decided_in_this_method": false}, "notes_on_the_results": {"notes": ["Part of U 6d lies far down, among the s bands, which pull its lower mark down to −12.9 eV, and can pull its centre too, which comes out at −4.44 eV, so neither is given as a value.", "Within 1.5 eV of the Fermi level the density of states, per eV and atom and averaged over about 0.1 eV, is highest (2.30) at +1.40 eV. Unaveraged, it is under 0.002, as in a gap or a very light band, from about −1.43 to −0.98 eV.", "The remaining notes are on the crystal's structure and ground state.", "The crystal lies 22 meV per atom above another structure of this formula, one from OQMD in space group Cmcm.", "The magnetic order is undecided, since the lowest states are too close to rank with confidence."]}, "run_times": {"this_property": ["Our DFT code, r²SCAN+rVV10 single point with density of states (12 atoms, 144 k-points, 1,024-point k-mesh for the density of states, spin-polarised): 5.0 min on 16 vCPUs (Intel Xeon)."]}}